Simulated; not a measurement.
{"formula": "La3CuGe2", "space_group": "Pnma", "property": "Bader charges", "method": {"name": "r²SCAN, with Bader's analysis of the density", "program": "our DFT code", "known_error": "In our tests on over 100 crystals, our DFT code's and VASP's mean charges of an element differed by 0.01 e in the median, and by about 0.3 e at most, in perchlorates, where our DFT code's match a calculation with all the electrons."}, "notes": ["Sites are numbered by element in the order of the structure's list, and are given only where an element's atoms differ by 0.05 e or more.", "A Bader charge is not an oxidation state: in a salt it's usually smaller, and in an alloy it also counts how the atoms share the space.", "Our own script averages the atoms' charges, and gives any maximum of the density on a bond between two like atoms of a non-metal or metalloid to those atoms.", "Electrons between the atoms, as in an electride, count as an atom's unless the density has a maximum there.", "The remaining notes are on the crystal's structure and ground state.", "r²SCAN can give a metal moments that are too large, or that the real one lacks, and can choose the wrong order."], "structure": {"cell": {"a": 12.144, "b": 4.366, "c": 12.16}, "sites": [["La", "4c", 0.0567, 0.25, 0.1252], ["La", "4c", 0.206, 0.25, 0.8073], ["La", "4c", 0.3765, 0.25, 0.0624], ["Cu", "4c", 0.1295, 0.25, 0.3707], ["Ge", "4c", 0.3052, 0.25, 0.4945], ["Ge", "4c", 0.4711, 0.25, 0.8206]], "relaxed_in": "r²SCAN", "starting_structure": "a calculated one from the Alexandria database"}, "values": {"mean_charges_e": {"La": 1.27, "Cu": -0.59, "Ge": -1.61}, "charges_of_unlike_sites_e": {"La1": 1.3, "La2": 1.21, "La3": 1.31, "Ge1": -1.74, "Ge2": -1.49}, "mean_basin_volumes_Å3": {"La": 26.2, "Cu": 19.1, "Ge": 31.7}}, "ground_state": {"method": "r²SCAN", "program": "our DFT code", "energy_above_hull_meV_per_atom": 28, "magnetic_order": "ferromagnetic"}, "run_times": {"this_property": ["Our DFT code, r²SCAN single point with Bader charges (24 atoms, 144 k-points, spin-polarised): 84 s on 16 vCPUs (AMD EPYC)."]}}